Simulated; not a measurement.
{"series": "A molecule breaks one of a surface atom's bonds (the etchant: H₂O; the proton's relay: NH₃; the atom's end groups: H; the atom's bonds to the solid: 3; the kind of bond: an end group's)", "what_changes": "the surface and its site", "about": "These values are gathered from the members' own records, and the series may have further members that aren't given here. A pair of members is compared in the methods that have both. The methods disagree on it if two put it in opposite orders, each by more than any stated margin, and it's otherwise too close to tell if one is within that margin. Signs are counted likewise. A percentage is null where the mean size is within the margin. Agreement between methods doesn't show that they're right.", "quantities": [{"quantity": "the barrier from the lowest earlier minimum on the surface to the saddle, in eV", "methods_and_checks": ["Plane-wave PAW DFT on slabs in VASP 6.6.1, with no zero-point terms. A learned potential proposed the structures, r²SCAN+rVV10 converged them, and any other method is a single point on those. Where 17 saddles from the same search were set against experiments, mostly for small molecules on silicon and metals, r²SCAN+rVV10's energy from the gas was off by 0.38 eV on average (70% of their mean size), and too low in 16. Against seven measured activation energies of eliminations from silanes, halodisilanes and germanes in the gas, r²SCAN+rVV10 with zero-point terms was off by 0.18 eV on average (8%), and missed our mark on the changes between like reactions (0.28 eV off, or about 100% of their mean size). On those molecules ωB97M-V (7%) and CCSD(T) (5%) met our marks. The highest step of one atom's removal didn't predict the measured activation energies of eight whole etches of Si and SiO₂, and missed our mark. Three of those, all by halogens or their atoms, had a stage for which no path to a stable product was found, and the other five were off by 0.8 eV on average (about 80%). These checks, and any counts of repeated searches, are from calculations in our DFT code, another code. The quickest 26 of 28 steps that were searched afresh in both codes had the same sort of outcome, though in one a search found only a part of the path. Their r²SCAN+rVV10 barriers and other energies differed by a mean 0.018 eV (under 2%), and by at most 0.05 eV but for two reaction energies (0.13 and 0.28 eV), whose searches probably found different products. The other 2 weren't compared. RPBE has no dispersion term, so can put a state that dispersion binds, as it does a large adsorbed molecule, far too high. The methods' agreement is therefore also counted without it. A value “on a cluster” is a hybrid's on the slab, corrected to the named method on a cluster that is cut from it, and so isn't independent of that hybrid's."], "members": [{"member": "Ge(100)-(2×1), with one H on each dimer atom; site 1; (*Ge)₂(*GeH)GeH; bond to H", "r²SCAN+rVV10": 1.39, "CCSD(T) on a cluster": 1.84, "HSE06-D3(BJ)": 1.54, "rev-vdW-DF2": 1.26, "RPBE": 1.29, "ωB97M-V on a cluster": 1.76}, {"member": "Ge(110), with one H on each top Ge atom; site 1; (*Ge)(*GeH)₂GeH; bond to H", "r²SCAN+rVV10": 1.46, "CCSD(T) on a cluster": 1.9, "HSE06-D3(BJ)": 1.6, "rev-vdW-DF2": 1.4, "RPBE": 1.82, "ωB97M-V on a cluster": 1.83}, {"member": "Ge(111), with one H on each top Ge atom; site 1; (*Ge)₃GeH; bond to H", "r²SCAN+rVV10": 1.31, "CCSD(T) on a cluster": 1.74, "HSE06-D3(BJ)": 1.45, "rev-vdW-DF2": 1.22, "RPBE": 1.48, "ωB97M-V on a cluster": 1.66}, {"member": "Si(110), with one H on each top Si atom; site 1; (*Si)(*SiH)₂SiH; bond to H", "r²SCAN+rVV10": 0.95, "CCSD(T) on a cluster": 1.26, "HSE06-D3(BJ)": 1.04, "rev-vdW-DF2": 0.95, "RPBE": 1.34, "ωB97M-V on a cluster": 1.19}], "agreement": {"margin": 0.03, "all methods but CCSD(T) on a cluster and RPBE and ωB97M-V on a cluster": {"on_each_member's_sign": {"agree": 4, "disagree": 0}, "on_each_pair's_order": {"agree": 6, "disagree": 0}}, "all methods": {"on_each_member's_sign": {"agree": 4, "disagree": 0}, "on_each_pair's_order": {"agree": 4, "disagree": 2}}, "HSE06-D3(BJ) against r²SCAN+rVV10": {"on_each_member's_sign": {"agree": 4, "disagree": 0}, "on_each_pair's_order": {"agree": 6, "disagree": 0}, "mean_difference": 0.13, "mean_absolute_difference_as_percent_of_the_mean_size": 10.2, "mean_absolute_difference_in_changes_between_members_as_percent_of_their_mean_size": 11.2}, "rev-vdW-DF2 against r²SCAN+rVV10": {"on_each_member's_sign": {"agree": 4, "disagree": 0}, "on_each_pair's_order": {"agree": 6, "disagree": 0}, "mean_difference": -0.07, "mean_absolute_difference_as_percent_of_the_mean_size": 5.5, "mean_absolute_difference_in_changes_between_members_as_percent_of_their_mean_size": 26.1}, "CCSD(T) on a cluster against r²SCAN+rVV10": {"on_each_member's_sign": {"agree": 4, "disagree": 0}, "on_each_pair's_order": {"agree": 6, "disagree": 0}, "mean_difference": 0.408, "mean_absolute_difference_as_percent_of_the_mean_size": 31.9, "mean_absolute_difference_in_changes_between_members_as_percent_of_their_mean_size": 26.7}, "RPBE against r²SCAN+rVV10": {"on_each_member's_sign": {"agree": 4, "disagree": 0}, "on_each_pair's_order": {"agree": 4, "disagree": 2}, "mean_difference": 0.205, "mean_absolute_difference_as_percent_of_the_mean_size": 20.0, "mean_absolute_difference_in_changes_between_members_as_percent_of_their_mean_size": 103.1}, "ωB97M-V on a cluster against r²SCAN+rVV10": {"on_each_member's_sign": {"agree": 4, "disagree": 0}, "on_each_pair's_order": {"agree": 6, "disagree": 0}, "mean_difference": 0.333, "mean_absolute_difference_as_percent_of_the_mean_size": 26.0, "mean_absolute_difference_in_changes_between_members_as_percent_of_their_mean_size": 25.5}}}, {"quantity": "the largest rise on the whole way from the reactants to the products, any desorption included, in eV", "methods_and_checks": ["Plane-wave PAW DFT on slabs in VASP 6.6.1, with no zero-point terms. A learned potential proposed the structures, r²SCAN+rVV10 converged them, and any other method is a single point on those. Where 17 saddles from the same search were set against experiments, mostly for small molecules on silicon and metals, r²SCAN+rVV10's energy from the gas was off by 0.38 eV on average (70% of their mean size), and too low in 16. Against seven measured activation energies of eliminations from silanes, halodisilanes and germanes in the gas, r²SCAN+rVV10 with zero-point terms was off by 0.18 eV on average (8%), and missed our mark on the changes between like reactions (0.28 eV off, or about 100% of their mean size). On those molecules ωB97M-V (7%) and CCSD(T) (5%) met our marks. The highest step of one atom's removal didn't predict the measured activation energies of eight whole etches of Si and SiO₂, and missed our mark. Three of those, all by halogens or their atoms, had a stage for which no path to a stable product was found, and the other five were off by 0.8 eV on average (about 80%). These checks, and any counts of repeated searches, are from calculations in our DFT code, another code. The quickest 26 of 28 steps that were searched afresh in both codes had the same sort of outcome, though in one a search found only a part of the path. Their r²SCAN+rVV10 barriers and other energies differed by a mean 0.018 eV (under 2%), and by at most 0.05 eV but for two reaction energies (0.13 and 0.28 eV), whose searches probably found different products. The other 2 weren't compared. RPBE has no dispersion term, so can put a state that dispersion binds, as it does a large adsorbed molecule, far too high. The methods' agreement is therefore also counted without it. A value “on a cluster” is a hybrid's on the slab, corrected to the named method on a cluster that is cut from it, and so isn't independent of that hybrid's."], "members": [{"member": "Ge(100)-(2×1), with one H on each dimer atom; site 1; (*Ge)₂(*GeH)GeH; bond to H", "r²SCAN+rVV10": 1.39, "CCSD(T) on a cluster": 1.84, "HSE06-D3(BJ)": 1.54, "rev-vdW-DF2": 1.26, "RPBE": 1.34, "ωB97M-V on a cluster": 1.76}, {"member": "Ge(110), with one H on each top Ge atom; site 1; (*Ge)(*GeH)₂GeH; bond to H", "r²SCAN+rVV10": 1.46, "CCSD(T) on a cluster": 1.9, "HSE06-D3(BJ)": 1.6, "rev-vdW-DF2": 1.4, "RPBE": 1.82, "ωB97M-V on a cluster": 1.83}, {"member": "Ge(111), with one H on each top Ge atom; site 1; (*Ge)₃GeH; bond to H", "r²SCAN+rVV10": 1.31, "CCSD(T) on a cluster": 1.74, "HSE06-D3(BJ)": 1.45, "rev-vdW-DF2": 1.22, "RPBE": 1.48, "ωB97M-V on a cluster": 1.66}, {"member": "Si(110), with one H on each top Si atom; site 1; (*Si)(*SiH)₂SiH; bond to H", "r²SCAN+rVV10": 0.95, "CCSD(T) on a cluster": 1.26, "HSE06-D3(BJ)": 1.04, "rev-vdW-DF2": 0.95, "RPBE": 1.34, "ωB97M-V on a cluster": 1.19}], "agreement": {"margin": 0.03, "all methods but CCSD(T) on a cluster and RPBE and ωB97M-V on a cluster": {"on_each_member's_sign": {"agree": 4, "disagree": 0}, "on_each_pair's_order": {"agree": 6, "disagree": 0}}, "all methods": {"on_each_member's_sign": {"agree": 4, "disagree": 0}, "on_each_pair's_order": {"agree": 4, "disagree": 1, "too_close_to_tell": 1}}, "HSE06-D3(BJ) against r²SCAN+rVV10": {"on_each_member's_sign": {"agree": 4, "disagree": 0}, "on_each_pair's_order": {"agree": 6, "disagree": 0}, "mean_difference": 0.13, "mean_absolute_difference_as_percent_of_the_mean_size": 10.2, "mean_absolute_difference_in_changes_between_members_as_percent_of_their_mean_size": 11.2}, "rev-vdW-DF2 against r²SCAN+rVV10": {"on_each_member's_sign": {"agree": 4, "disagree": 0}, "on_each_pair's_order": {"agree": 6, "disagree": 0}, "mean_difference": -0.07, "mean_absolute_difference_as_percent_of_the_mean_size": 5.5, "mean_absolute_difference_in_changes_between_members_as_percent_of_their_mean_size": 26.1}, "CCSD(T) on a cluster against r²SCAN+rVV10": {"on_each_member's_sign": {"agree": 4, "disagree": 0}, "on_each_pair's_order": {"agree": 6, "disagree": 0}, "mean_difference": 0.408, "mean_absolute_difference_as_percent_of_the_mean_size": 31.9, "mean_absolute_difference_in_changes_between_members_as_percent_of_their_mean_size": 26.7}, "RPBE against r²SCAN+rVV10": {"on_each_member's_sign": {"agree": 4, "disagree": 0}, "on_each_pair's_order": {"agree": 4, "disagree": 1, "too_close_to_tell": 1}, "mean_difference": 0.218, "mean_absolute_difference_as_percent_of_the_mean_size": 19.0, "mean_absolute_difference_in_changes_between_members_as_percent_of_their_mean_size": 93.8}, "ωB97M-V on a cluster against r²SCAN+rVV10": {"on_each_member's_sign": {"agree": 4, "disagree": 0}, "on_each_pair's_order": {"agree": 6, "disagree": 0}, "mean_difference": 0.333, "mean_absolute_difference_as_percent_of_the_mean_size": 26.0, "mean_absolute_difference_in_changes_between_members_as_percent_of_their_mean_size": 25.5}}}, {"quantity": "the saddle's energy from the gas, in eV", "methods_and_checks": ["Plane-wave PAW DFT on slabs in VASP 6.6.1, with no zero-point terms. A learned potential proposed the structures, r²SCAN+rVV10 converged them, and any other method is a single point on those. Where 17 saddles from the same search were set against experiments, mostly for small molecules on silicon and metals, r²SCAN+rVV10's energy from the gas was off by 0.38 eV on average (70% of their mean size), and too low in 16. Against seven measured activation energies of eliminations from silanes, halodisilanes and germanes in the gas, r²SCAN+rVV10 with zero-point terms was off by 0.18 eV on average (8%), and missed our mark on the changes between like reactions (0.28 eV off, or about 100% of their mean size). On those molecules ωB97M-V (7%) and CCSD(T) (5%) met our marks. The highest step of one atom's removal didn't predict the measured activation energies of eight whole etches of Si and SiO₂, and missed our mark. Three of those, all by halogens or their atoms, had a stage for which no path to a stable product was found, and the other five were off by 0.8 eV on average (about 80%). These checks, and any counts of repeated searches, are from calculations in our DFT code, another code. The quickest 26 of 28 steps that were searched afresh in both codes had the same sort of outcome, though in one a search found only a part of the path. Their r²SCAN+rVV10 barriers and other energies differed by a mean 0.018 eV (under 2%), and by at most 0.05 eV but for two reaction energies (0.13 and 0.28 eV), whose searches probably found different products. The other 2 weren't compared. RPBE has no dispersion term, so can put a state that dispersion binds, as it does a large adsorbed molecule, far too high. The methods' agreement is therefore also counted without it. A value “on a cluster” is a hybrid's on the slab, corrected to the named method on a cluster that is cut from it, and so isn't independent of that hybrid's."], "members": [{"member": "Ge(100)-(2×1), with one H on each dimer atom; site 1; (*Ge)₂(*GeH)GeH; bond to H", "r²SCAN+rVV10": 0.67, "CCSD(T) on a cluster": 1.21, "HSE06-D3(BJ)": 0.86, "rev-vdW-DF2": 0.61, "RPBE": 1.34, "ωB97M-V on a cluster": 1.1}, {"member": "Ge(110), with one H on each top Ge atom; site 1; (*Ge)(*GeH)₂GeH; bond to H", "r²SCAN+rVV10": 0.86, "CCSD(T) on a cluster": 1.38, "HSE06-D3(BJ)": 1.03, "rev-vdW-DF2": 0.83, "RPBE": 1.66, "ωB97M-V on a cluster": 1.27}, {"member": "Ge(111), with one H on each top Ge atom; site 1; (*Ge)₃GeH; bond to H", "r²SCAN+rVV10": 0.73, "CCSD(T) on a cluster": 1.25, "HSE06-D3(BJ)": 0.9, "rev-vdW-DF2": 0.68, "RPBE": 1.47, "ωB97M-V on a cluster": 1.14}, {"member": "Si(110), with one H on each top Si atom; site 1; (*Si)(*SiH)₂SiH; bond to H", "r²SCAN+rVV10": 0.34, "CCSD(T) on a cluster": 0.75, "HSE06-D3(BJ)": 0.47, "rev-vdW-DF2": 0.38, "RPBE": 1.21, "ωB97M-V on a cluster": 0.63}], "agreement": {"margin": 0.03, "all methods but CCSD(T) on a cluster and RPBE and ωB97M-V on a cluster": {"on_each_member's_sign": {"agree": 4, "disagree": 0}, "on_each_pair's_order": {"agree": 6, "disagree": 0}}, "all methods": {"on_each_member's_sign": {"agree": 4, "disagree": 0}, "on_each_pair's_order": {"agree": 6, "disagree": 0}}, "HSE06-D3(BJ) against r²SCAN+rVV10": {"on_each_member's_sign": {"agree": 4, "disagree": 0}, "on_each_pair's_order": {"agree": 6, "disagree": 0}, "mean_difference": 0.165, "mean_absolute_difference_as_percent_of_the_mean_size": 25.4, "mean_absolute_difference_in_changes_between_members_as_percent_of_their_mean_size": 11.1}, "rev-vdW-DF2 against r²SCAN+rVV10": {"on_each_member's_sign": {"agree": 4, "disagree": 0}, "on_each_pair's_order": {"agree": 6, "disagree": 0}, "mean_difference": -0.025, "mean_absolute_difference_as_percent_of_the_mean_size": 6.9, "mean_absolute_difference_in_changes_between_members_as_percent_of_their_mean_size": 19.8}, "CCSD(T) on a cluster against r²SCAN+rVV10": {"on_each_member's_sign": {"agree": 4, "disagree": 0}, "on_each_pair's_order": {"agree": 6, "disagree": 0}, "mean_difference": 0.497, "mean_absolute_difference_as_percent_of_the_mean_size": 76.5, "mean_absolute_difference_in_changes_between_members_as_percent_of_their_mean_size": 24.1}, "RPBE against r²SCAN+rVV10": {"on_each_member's_sign": {"agree": 4, "disagree": 0}, "on_each_pair's_order": {"agree": 6, "disagree": 0}, "mean_difference": 0.77, "mean_absolute_difference_as_percent_of_the_mean_size": 118.5, "mean_absolute_difference_in_changes_between_members_as_percent_of_their_mean_size": 40.7}, "ωB97M-V on a cluster against r²SCAN+rVV10": {"on_each_member's_sign": {"agree": 4, "disagree": 0}, "on_each_pair's_order": {"agree": 6, "disagree": 0}, "mean_difference": 0.385, "mean_absolute_difference_as_percent_of_the_mean_size": 59.2, "mean_absolute_difference_in_changes_between_members_as_percent_of_their_mean_size": 25.9}}}, {"quantity": "the adsorption energy, in eV", "methods_and_checks": ["Plane-wave PAW DFT on slabs in VASP 6.6.1, with no zero-point terms. A learned potential proposed the structures, r²SCAN+rVV10 converged them, and any other method is a single point on those. Where 17 saddles from the same search were set against experiments, mostly for small molecules on silicon and metals, r²SCAN+rVV10's energy from the gas was off by 0.38 eV on average (70% of their mean size), and too low in 16. Against seven measured activation energies of eliminations from silanes, halodisilanes and germanes in the gas, r²SCAN+rVV10 with zero-point terms was off by 0.18 eV on average (8%), and missed our mark on the changes between like reactions (0.28 eV off, or about 100% of their mean size). On those molecules ωB97M-V (7%) and CCSD(T) (5%) met our marks. The highest step of one atom's removal didn't predict the measured activation energies of eight whole etches of Si and SiO₂, and missed our mark. Three of those, all by halogens or their atoms, had a stage for which no path to a stable product was found, and the other five were off by 0.8 eV on average (about 80%). These checks, and any counts of repeated searches, are from calculations in our DFT code, another code. The quickest 26 of 28 steps that were searched afresh in both codes had the same sort of outcome, though in one a search found only a part of the path. Their r²SCAN+rVV10 barriers and other energies differed by a mean 0.018 eV (under 2%), and by at most 0.05 eV but for two reaction energies (0.13 and 0.28 eV), whose searches probably found different products. The other 2 weren't compared. RPBE has no dispersion term, so can put a state that dispersion binds, as it does a large adsorbed molecule, far too high. The methods' agreement is therefore also counted without it. A value “on a cluster” is a hybrid's on the slab, corrected to the named method on a cluster that is cut from it, and so isn't independent of that hybrid's."], "members": [{"member": "Ge(100)-(2×1), with one H on each dimer atom; site 1; (*Ge)₂(*GeH)GeH; bond to H", "r²SCAN+rVV10": -0.72, "CCSD(T) on a cluster": -0.63, "HSE06-D3(BJ)": -0.68, "rev-vdW-DF2": -0.65, "RPBE": 0.04, "ωB97M-V on a cluster": -0.67}, {"member": "Ge(110), with one H on each top Ge atom; site 1; (*Ge)(*GeH)₂GeH; bond to H", "r²SCAN+rVV10": -0.6, "CCSD(T) on a cluster": -0.52, "HSE06-D3(BJ)": -0.57, "rev-vdW-DF2": -0.58, "RPBE": -0.16, "ωB97M-V on a cluster": -0.56}, {"member": "Ge(111), with one H on each top Ge atom; site 1; (*Ge)₃GeH; bond to H", "r²SCAN+rVV10": -0.59, "CCSD(T) on a cluster": -0.49, "HSE06-D3(BJ)": -0.55, "rev-vdW-DF2": -0.54, "RPBE": 0.0, "ωB97M-V on a cluster": -0.53}, {"member": "Si(110), with one H on each top Si atom; site 1; (*Si)(*SiH)₂SiH; bond to H", "r²SCAN+rVV10": -0.6, "CCSD(T) on a cluster": -0.51, "HSE06-D3(BJ)": -0.57, "rev-vdW-DF2": -0.58, "RPBE": -0.13, "ωB97M-V on a cluster": -0.56}], "agreement": {"margin": 0.03, "all methods but CCSD(T) on a cluster and RPBE and ωB97M-V on a cluster": {"on_each_member's_sign": {"agree": 4, "disagree": 0}, "on_each_pair's_order": {"agree": 3, "disagree": 0, "too_close_to_tell": 3}}, "all methods": {"on_each_member's_sign": {"agree": 2, "disagree": 1, "too_close_to_tell": 1}, "on_each_pair's_order": {"agree": 0, "disagree": 3, "too_close_to_tell": 3}}, "HSE06-D3(BJ) against r²SCAN+rVV10": {"on_each_member's_sign": {"agree": 4, "disagree": 0}, "on_each_pair's_order": {"agree": 3, "disagree": 0, "too_close_to_tell": 3}, "mean_difference": 0.035, "mean_absolute_difference_as_percent_of_the_mean_size": 5.6, "mean_absolute_difference_in_changes_between_members_as_percent_of_their_mean_size": 10.3}, "rev-vdW-DF2 against r²SCAN+rVV10": {"on_each_member's_sign": {"agree": 4, "disagree": 0}, "on_each_pair's_order": {"agree": 3, "disagree": 0, "too_close_to_tell": 3}, "mean_difference": 0.04, "mean_absolute_difference_as_percent_of_the_mean_size": 6.4, "mean_absolute_difference_in_changes_between_members_as_percent_of_their_mean_size": 46.2}, "CCSD(T) on a cluster against r²SCAN+rVV10": {"on_each_member's_sign": {"agree": 4, "disagree": 0}, "on_each_pair's_order": {"agree": 3, "disagree": 0, "too_close_to_tell": 3}, "mean_difference": 0.09, "mean_absolute_difference_as_percent_of_the_mean_size": 14.3, "mean_absolute_difference_in_changes_between_members_as_percent_of_their_mean_size": 15.4}, "RPBE against r²SCAN+rVV10": {"on_each_member's_sign": {"agree": 2, "disagree": 1, "too_close_to_tell": 1}, "on_each_pair's_order": {"agree": 0, "disagree": 3, "too_close_to_tell": 3}, "mean_difference": 0.565, "mean_absolute_difference_as_percent_of_the_mean_size": 90.0, "mean_absolute_difference_in_changes_between_members_as_percent_of_their_mean_size": 276.9}, "ωB97M-V on a cluster against r²SCAN+rVV10": {"on_each_member's_sign": {"agree": 4, "disagree": 0}, "on_each_pair's_order": {"agree": 3, "disagree": 0, "too_close_to_tell": 3}, "mean_difference": 0.0475, "mean_absolute_difference_as_percent_of_the_mean_size": 7.6, "mean_absolute_difference_in_changes_between_members_as_percent_of_their_mean_size": 17.9}}}, {"quantity": "the reaction energy, in eV", "methods_and_checks": ["Plane-wave PAW DFT on slabs in VASP 6.6.1, with no zero-point terms. A learned potential proposed the structures, r²SCAN+rVV10 converged them, and any other method is a single point on those. Where 17 saddles from the same search were set against experiments, mostly for small molecules on silicon and metals, r²SCAN+rVV10's energy from the gas was off by 0.38 eV on average (70% of their mean size), and too low in 16. Against seven measured activation energies of eliminations from silanes, halodisilanes and germanes in the gas, r²SCAN+rVV10 with zero-point terms was off by 0.18 eV on average (8%), and missed our mark on the changes between like reactions (0.28 eV off, or about 100% of their mean size). On those molecules ωB97M-V (7%) and CCSD(T) (5%) met our marks. The highest step of one atom's removal didn't predict the measured activation energies of eight whole etches of Si and SiO₂, and missed our mark. Three of those, all by halogens or their atoms, had a stage for which no path to a stable product was found, and the other five were off by 0.8 eV on average (about 80%). These checks, and any counts of repeated searches, are from calculations in our DFT code, another code. The quickest 26 of 28 steps that were searched afresh in both codes had the same sort of outcome, though in one a search found only a part of the path. Their r²SCAN+rVV10 barriers and other energies differed by a mean 0.018 eV (under 2%), and by at most 0.05 eV but for two reaction energies (0.13 and 0.28 eV), whose searches probably found different products. The other 2 weren't compared. RPBE has no dispersion term, so can put a state that dispersion binds, as it does a large adsorbed molecule, far too high. The methods' agreement is therefore also counted without it. A value “on a cluster” is a hybrid's on the slab, corrected to the named method on a cluster that is cut from it, and so isn't independent of that hybrid's."], "members": [{"member": "Ge(100)-(2×1), with one H on each dimer atom; site 1; (*Ge)₂(*GeH)GeH; bond to H", "r²SCAN+rVV10": -0.01, "CCSD(T) on a cluster": 0.09, "HSE06-D3(BJ)": 0.12, "rev-vdW-DF2": -0.05, "RPBE": 0.08, "ωB97M-V on a cluster": 0.08}, {"member": "Ge(110), with one H on each top Ge atom; site 1; (*Ge)(*GeH)₂GeH; bond to H", "r²SCAN+rVV10": -0.05, "CCSD(T) on a cluster": 0.05, "HSE06-D3(BJ)": 0.09, "rev-vdW-DF2": -0.1, "RPBE": 0.1, "ωB97M-V on a cluster": 0.04}, {"member": "Ge(111), with one H on each top Ge atom; site 1; (*Ge)₃GeH; bond to H", "r²SCAN+rVV10": -0.03, "CCSD(T) on a cluster": 0.06, "HSE06-D3(BJ)": 0.11, "rev-vdW-DF2": -0.05, "RPBE": 0.12, "ωB97M-V on a cluster": 0.06}, {"member": "Si(110), with one H on each top Si atom; site 1; (*Si)(*SiH)₂SiH; bond to H", "r²SCAN+rVV10": -0.62, "CCSD(T) on a cluster": -0.54, "HSE06-D3(BJ)": -0.48, "rev-vdW-DF2": -0.61, "RPBE": -0.37, "ωB97M-V on a cluster": -0.55}], "agreement": {"margin": 0.03, "all methods but CCSD(T) on a cluster and RPBE and ωB97M-V on a cluster": {"on_each_member's_sign": {"agree": 1, "disagree": 3}, "on_each_pair's_order": {"agree": 3, "disagree": 0, "too_close_to_tell": 3}}, "all methods": {"on_each_member's_sign": {"agree": 1, "disagree": 3}, "on_each_pair's_order": {"agree": 3, "disagree": 0, "too_close_to_tell": 3}}, "HSE06-D3(BJ) against r²SCAN+rVV10": {"on_each_member's_sign": {"agree": 1, "disagree": 1, "too_close_to_tell": 2}, "on_each_pair's_order": {"agree": 3, "disagree": 0, "too_close_to_tell": 3}, "mean_difference": 0.138, "mean_absolute_difference_as_percent_of_the_mean_size": 77.5, "mean_absolute_difference_in_changes_between_members_as_percent_of_their_mean_size": 1.6}, "rev-vdW-DF2 against r²SCAN+rVV10": {"on_each_member's_sign": {"agree": 2, "disagree": 0, "too_close_to_tell": 2}, "on_each_pair's_order": {"agree": 4, "disagree": 0, "too_close_to_tell": 2}, "mean_difference": -0.025, "mean_absolute_difference_as_percent_of_the_mean_size": 16.9, "mean_absolute_difference_in_changes_between_members_as_percent_of_their_mean_size": 10.8}, "CCSD(T) on a cluster against r²SCAN+rVV10": {"on_each_member's_sign": {"agree": 1, "disagree": 1, "too_close_to_tell": 2}, "on_each_pair's_order": {"agree": 4, "disagree": 0, "too_close_to_tell": 2}, "mean_difference": 0.0925, "mean_absolute_difference_as_percent_of_the_mean_size": 52.1, "mean_absolute_difference_in_changes_between_members_as_percent_of_their_mean_size": 3.8}, "RPBE against r²SCAN+rVV10": {"on_each_member's_sign": {"agree": 1, "disagree": 1, "too_close_to_tell": 2}, "on_each_pair's_order": {"agree": 3, "disagree": 0, "too_close_to_tell": 3}, "mean_difference": 0.16, "mean_absolute_difference_as_percent_of_the_mean_size": 90.1, "mean_absolute_difference_in_changes_between_members_as_percent_of_their_mean_size": 25.9}, "ωB97M-V on a cluster against r²SCAN+rVV10": {"on_each_member's_sign": {"agree": 1, "disagree": 1, "too_close_to_tell": 2}, "on_each_pair's_order": {"agree": 4, "disagree": 0, "too_close_to_tell": 2}, "mean_difference": 0.085, "mean_absolute_difference_as_percent_of_the_mean_size": 47.9, "mean_absolute_difference_in_changes_between_members_as_percent_of_their_mean_size": 3.2}}}]}